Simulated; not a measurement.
{"series": "RuCp(CO)2* → Ru(CO)2* + (Cp)* (Cp is cyclopentadienyl, C5H5), on the clean faces of conductors", "what_changes": "the face", "about": "These values are gathered from the members' own records, and the series may have further members that aren't given here. A pair of members is compared in the methods that have both. The methods disagree on it if two put it in opposite orders, each by more than any stated margin, and it's otherwise too close to tell if one is within that margin. Signs are counted likewise. A percentage is null where the mean size is within the margin. Agreement between methods doesn't show that they're right.", "quantities": [{"quantity": "the reaction's energy, in eV", "methods_and_checks": ["Plane-wave PAW DFT. rev-vdW-DF2 made the structures and vibrations, from starts that learned potentials proposed, and r²SCAN+rVV10, optB88-vdW and RPBE are single points on those structures. optB88-vdW is close kin to rev-vdW-DF2, so their agreement shows little, and RPBE has no dispersion, so it binds large fragments too weakly. A star marks what is adsorbed. Each fragment is alone in its cell on a clean face, where a film that grows is crowded and rough. Energies are electronic, with no zero-point energy unless they say so. Against 9 binding energies of H, O and small molecules on Ru, Rh and Ir, derived from measurements, the mean absolute error was 0.33 eV (29% of the mean size) in rev-vdW-DF2, 0.49 (43%) in r²SCAN+rVV10, 0.33 (29%) in optB88-vdW and 0.29 (25%) in RPBE. In rev-vdW-DF2, all of them were too strong. RPBE's error is mostly that of NH₃ and two alkanes, which it binds too weakly or not at all. In rev-vdW-DF2, 7 differences between them of over 0.2 eV (0.61 on average) were 25% off, and 100% had the right sign. So rev-vdW-DF2 missed our pass mark (0.2 eV and 25%, with differences under 50% off and 85% right in sign). Trends between faces are barely tested. No measured case had a halogen, a precursor or a large ligand, or was on Mo or a compound. In all 26 whole reactions that were checked against tabulated enthalpies (of metal halides, carbonyls and RuO₄), all four methods put the way from the gaseous precursor to the film too far uphill, by a mean 1.6 to 1.9 eV a molecule (47% to 57% of the mean size). Their spread doesn't show this error, and how it's shared among the steps is unknown."], "members": [{"member": "Ru(0001)", "note": "Ru(CO)2* has a ligand that touches its Ru only by another atom than the usual C, which is 2.55 Å away.", "rev-vdW-DF2": -0.14, "r²SCAN+rVV10": -0.16, "optB88-vdW": -0.08, "RPBE": 0.38}, {"member": "Ru(10-11)", "rev-vdW-DF2": -0.49, "r²SCAN+rVV10": -0.58, "optB88-vdW": -0.33, "RPBE": 0.05}, {"member": "Ru(10-15)", "note": "RuCp(CO)2* has a ring that lies on the slab, and holds its Ru by only one carbon, so it's well on the way to splitting.", "rev-vdW-DF2": -0.28, "r²SCAN+rVV10": -0.32, "optB88-vdW": -0.24, "RPBE": -0.33}], "agreement": {"margin": 0.05, "all methods but RPBE": {"on_each_member's_sign": {"agree": 3, "disagree": 0}, "on_each_pair's_order": {"agree": 3, "disagree": 0}}, "all methods": {"on_each_member's_sign": {"agree": 1, "disagree": 1, "too_close_to_tell": 1}, "on_each_pair's_order": {"agree": 2, "disagree": 1}}, "r²SCAN+rVV10 against rev-vdW-DF2": {"on_each_member's_sign": {"agree": 3, "disagree": 0}, "on_each_pair's_order": {"agree": 3, "disagree": 0}, "mean_difference": -0.05, "mean_absolute_difference_as_percent_of_the_mean_size": 16.5, "mean_absolute_difference_in_changes_between_members_as_percent_of_their_mean_size": 20.0}, "optB88-vdW against rev-vdW-DF2": {"on_each_member's_sign": {"agree": 3, "disagree": 0}, "on_each_pair's_order": {"agree": 3, "disagree": 0}, "mean_difference": 0.0867, "mean_absolute_difference_as_percent_of_the_mean_size": 28.6, "mean_absolute_difference_in_changes_between_members_as_percent_of_their_mean_size": 34.3}, "RPBE against rev-vdW-DF2": {"on_each_member's_sign": {"agree": 1, "disagree": 1, "too_close_to_tell": 1}, "on_each_pair's_order": {"agree": 2, "disagree": 1}, "mean_difference": 0.337, "mean_absolute_difference_as_percent_of_the_mean_size": 122.0, "mean_absolute_difference_in_changes_between_members_as_percent_of_their_mean_size": 168.6}}}, {"quantity": "the barrier, as the rise from the reactants to the highest of them, the top and the products, in eV", "methods_and_checks": ["Plane-wave PAW DFT. rev-vdW-DF2 made the structures and vibrations, from starts that learned potentials proposed, and r²SCAN+rVV10, optB88-vdW and RPBE are single points on those structures. optB88-vdW is close kin to rev-vdW-DF2, so their agreement shows little, and RPBE has no dispersion, so it binds large fragments too weakly. A star marks what is adsorbed. Each fragment is alone in its cell on a clean face, where a film that grows is crowded and rough. Energies are electronic, with no zero-point energy unless they say so. Against 15 barriers of small molecules on Ru, Rh, Ir and NiAl, derived from measurements (three are those of functionals that match molecular beams, one of them RPBE), the mean absolute error was 0.41 eV (46% of the mean size) in rev-vdW-DF2, 0.50 (55%) in r²SCAN+rVV10, 0.35 (39%) in optB88-vdW and 0.16 (18%) in RPBE. On average rev-vdW-DF2 put the 7 from the gas 0.56 eV (77%) too low, the 5 splittings on the surface 0.29 eV (31%) too low and the 3 recombinations 0.28 eV (22%) too high. In rev-vdW-DF2, 29 differences between them of over 0.2 eV (0.87 on average) were 58% off, and 86% had the right sign. So rev-vdW-DF2 missed our pass mark (0.2 eV and 25%, with differences under 50% off and 85% right in sign). RPBE met it. Trends between faces are barely tested. No measured case had a halogen, a precursor or a large ligand, or was on Mo or a silicide. In all 26 whole reactions that were checked against tabulated enthalpies (of metal halides, carbonyls and RuO₄), all four methods put the way from the gaseous precursor to the film too far uphill, by a mean 1.6 to 1.9 eV a molecule (47% to 57% of the mean size). Their spread doesn't show this error, and how it's shared among the steps is unknown."], "members": [{"member": "Ru(0001)", "note": "The reactants are still whole on both sides of this saddle, so it only changes how they're bound. Ru(CO)2* has a ligand that touches its Ru only by another atom than the usual C, which is 2.55 Å away. ", "rev-vdW-DF2": 1.19, "r²SCAN+rVV10": 1.34, "optB88-vdW": 1.09, "RPBE": 1.23}, {"member": "Ru(10-11)", "note": "The reactants are still whole on both sides of this saddle, so it only changes how they're bound. ", "r²SCAN+rVV10": 1.6, "optB88-vdW": 1.41, "RPBE": 1.57}, {"member": "Ru(10-15)", "note": "RuCp(CO)2* has a ring that lies on the slab, and holds its Ru by only one carbon, so it's well on the way to splitting.", "rev-vdW-DF2": 0.35, "r²SCAN+rVV10": 0.38, "optB88-vdW": 0.28, "RPBE": 0.4}]}]}